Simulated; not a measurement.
{"material": "amorphous Ge₃₅Sb₃₂Te₃₃", "family": "selector and phase-change alloys", "design": {"base": "Ge", "second": "Te", "second_percent": 33, "third": "Sb", "third_percent": 32, "fourth": null, "fourth_percent": 0}, "nominal_atomic_percent": {"Ge": 35.0, "Sb": 32.0, "Te": 33.0}, "method": "One cell of this glass, which learned potentials quenched from the melt and DFT then relaxed. One cell's values scatter about the glass's. The melts were cooled under a load, which was chosen to bring six trial glasses near their measured densities. So fast a quench leaves more disorder than a real glass has, and the composition may really crystallise or unmix. VASP then calculated the cells in r²SCAN+rVV10 at one k-point, without spin. A cell counts as relaxed if no force is over 0.15 eV/Å. A learned potential proposes how the ions follow a strain or a field, and directions in which it slides are pinned. That can leave one cell's modulus a fifth too high. The moduli are Voigt's averages, an upper bound. Neighbours are counted within 0.4 Å of the sum of their covalent radii but not across four-membered rings, and their means are over the atoms. The mean bond length averages each kind of bond's median. The formation energy is from the elements' crystals and molecules, whose runs had their own cutoff and k-meshes, with no correction. The electrons' responses are plain r²SCAN's. The spectrum is of independent electrons on a finer mesh, with the empty bands raised by HSE06's shift. Tauc's line is fitted where α is 100,000 to 400,000 per cm. The index is at 1550 nm, from that spectrum alone. The index leaves out the defects' absorption, below the Tauc gap or under 0.25 eV in r²SCAN. A nearly gapless cell's index can be a fifth from the others'.", "check_against_measurements": {"summary": "Against measurements on chalcogenide films and glasses, this method's mean error, and its root-mean-square error in a change, were: density 3% low and 4% (32 cases, and 1 with no value); Young's modulus 14% low and 20% (32 cases); index 7% high and 11% (18 cases); dielectric constant κ 4% high and 24% (8 cases, and 2 with no value); Tauc gap 22% low and 29% (27 cases). Over amorphous materials of all sorts, they were 1% high and 2% for 50 bond lengths, and 1% high and 13% for 53 coordination numbers. Between like materials the Tauc gap did no better than predicting no change. There were too few cases to judge dielectric constant κ. No formation energy or thermal conductivity was compared.", "properties": {"density": {"bar": "met", "least_change_taken_as_resolved": "10%"}, "Young's modulus": {"bar": "missed, with an error in a change of 20%, against a bar of 13% and 44% for predicting no change", "least_change_taken_as_resolved": "22%"}, "refractive index": {"bar": "missed, with an error in a change of 11%, against a bar of 3.5% and 22% for predicting no change", "least_change_taken_as_resolved": "13%"}, "mean bond length": {"bar": "missed, with an error in a change of 2.7% among films, against a bar of 2% and 22% for predicting no change", "least_change_taken_as_resolved": "4%"}, "mean coordination number": {"bar": "missed, with an error in a change of 13% (15% among films), against a bar of 10% and 69% for predicting no change", "least_change_taken_as_resolved": "17%"}}, "failed": {"Tauc gap, between like materials": "an error in a change of 29%, against a bar of 9% and 24% for predicting no change"}}, "atoms_in_the_cell": {"Ge": 35, "Sb": 32, "Te": 33}, "density_g_per_cm3": 5.805, "youngs_modulus_gpa": 35.206, "mean_coordination": 3.18, "mean_bond_length_angstrom": 2.743, "formation_energy_ev_per_atom": 0.084, "refractive_index": 5.519, "bulk_modulus_gpa": 24.617, "shear_modulus_gpa": 13.953, "hse06_gap_between_levels_at_gamma_ev": 0.505, "failures": ["It gave no response to a field. Its ε∞ was very uneven or far too large, as a level in the gap can make it, and is left out."], "structure_from_the_learned_potential": {"cubic_cell_side_angstrom": 14.369, "positions_angstrom": {"Ge": [[13.76, 3.67, 13.94], [8.198, 12.971, 4.729], [10.88, 10.548, 12.25], [8.259, 8.462, 14.353], [3.78, 13.204, 10.949], [13.913, 5.29, 3.658], [13.473, 1.269, 13.395], [9.64, 10.457, 0.007], [2.892, 10.065, 3.858], [4.571, 2.824, 2.2], [1.837, 11.945, 10.217], [7.038, 6.51, 8.427], [14.112, 7.125, 13.342], [2.278, 7.553, 1.569], [1.689, 5.294, 2.449], [10.95, 8.369, 8.438], [11.926, 12.663, 2.827], [13.964, 12.657, 10.968], [8.666, 7.33, 12.206], [0.876, 8.746, 7.676], [13.642, 7.714, 3.73], [12.241, 3.55, 3.116], [11.677, 4.258, 0.764], [4.112, 13.059, 13.579], [3.31, 4.138, 3.815], [8.176, 12.292, 0.685], [1.712, 4.03, 0.318], [9.611, 14.269, 1.062], [6.366, 12.037, 13.436], [8.612, 1.849, 14.325], [5.969, 4.176, 8.837], [2.366, 5.872, 9.627], [4.224, 9.138, 1.793], [7.156, 12.706, 11.165], [10.093, 3.566, 13.287]], "Sb": [[8.505, 9.903, 8.245], [2.382, 1.468, 1.427], [1.054, 11.549, 2.504], [2.605, 13.947, 5.254], [6.014, 0.86, 3.229], [1.012, 0.25, 7.605], [12.933, 0.514, 6.053], [13.358, 11.164, 13.094], [1.004, 11.63, 7.669], [4.605, 5.831, 5.453], [13.815, 1.365, 3.269], [9.143, 5.924, 5.38], [3.314, 2.693, 11.851], [4.932, 1.115, 5.935], [12.093, 13.589, 0.249], [8.76, 6.968, 2.19], [12.274, 3.141, 7.147], [9.573, 11.967, 10.32], [1.597, 2.41, 4.891], [10.162, 0.118, 3.663], [10.365, 3.323, 5.016], [4.38, 1.087, 9.67], [14.363, 8.99, 1.453], [11.315, 10.199, 1.993], [6.482, 13.216, 6.803], [7.089, 1.024, 10.723], [13.795, 4.832, 11.548], [5.868, 4.652, 0.793], [2.776, 9.635, 11.26], [9.372, 9.329, 3.871], [10.737, 13.682, 8.014], [12.913, 0.811, 10.779]], "Te": [[9.64, 5.886, 8.24], [6.856, 4.114, 5.638], [0.013, 8.878, 11.351], [10.018, 11.544, 6.158], [1.579, 8.027, 5.138], [6.134, 1.38, 13.552], [11.036, 8.03, 11.292], [8.033, 4.834, 12.248], [10.302, 14.312, 11.787], [7.109, 11.322, 2.919], [3.325, 8.223, 8.637], [12.761, 11.389, 8.935], [13.545, 11.786, 4.677], [5.925, 9.399, 13.684], [3.824, 11.302, 5.99], [6.764, 8.354, 6.509], [11.465, 6.839, 1.001], [5.399, 11.564, 9.645], [8.276, 0.885, 7.77], [5.73, 6.862, 2.723], [11.297, 3.755, 10.907], [6.932, 8.247, 10.453], [1.001, 2.796, 10.115], [11.591, 8.013, 5.317], [8.255, 3.547, 1.939], [2.387, 6.467, 13.482], [4.038, 13.462, 2.225], [1.498, 0.229, 13.329], [3.503, 4.285, 7.695], [13.755, 6.688, 8.453], [4.706, 5.146, 11.123], [0.185, 4.625, 6.189], [2.61, 10.862, 14.121]]}}, "structure_relaxed_by_dft": {"cubic_cell_side_angstrom": 14.496, "positions_angstrom": {"Ge": [[13.978, 3.692, 14.287], [8.41, 13.158, 4.74], [10.967, 10.712, 12.301], [8.258, 8.669, 14.465], [3.817, 13.317, 10.919], [14.067, 5.362, 3.532], [13.682, 1.302, 13.616], [9.738, 10.61, 14.474], [2.866, 9.957, 4.085], [4.356, 2.543, 2.122], [1.857, 12.025, 10.234], [6.968, 6.617, 8.604], [14.273, 7.247, 13.455], [2.354, 7.696, 1.667], [1.759, 5.356, 2.365], [10.947, 8.432, 8.511], [12.053, 12.804, 2.809], [14.139, 12.79, 11.086], [8.681, 7.491, 12.329], [0.371, 8.665, 7.927], [13.798, 7.788, 3.761], [12.275, 3.703, 3.124], [11.796, 4.41, 0.773], [4.113, 13.212, 13.445], [3.279, 4.036, 3.762], [8.254, 12.441, 0.614], [1.947, 4.185, 0.161], [9.767, 14.378, 1.006], [6.395, 12.178, 13.489], [8.835, 1.908, 14.451], [5.86, 4.282, 9.058], [2.224, 5.929, 9.64], [4.496, 8.95, 2.211], [7.287, 12.906, 11.228], [10.152, 3.792, 13.458]], "Sb": [[8.595, 10.016, 8.344], [2.382, 0.66, 1.822], [1.141, 11.595, 2.694], [2.705, 13.931, 5.208], [6.103, 0.813, 3.222], [1.035, 0.152, 7.495], [13.028, 0.473, 5.945], [13.481, 11.285, 13.205], [1.019, 11.714, 7.699], [4.598, 5.742, 5.369], [13.839, 1.488, 3.128], [9.173, 6.004, 5.518], [3.445, 2.789, 12.12], [4.936, 1.117, 5.884], [12.265, 13.711, 0.217], [8.912, 7.058, 2.042], [12.345, 3.075, 7.1], [9.694, 12.17, 10.352], [1.51, 2.377, 4.889], [10.31, 0.201, 3.606], [10.407, 3.4, 5.012], [4.416, 1.171, 9.817], [0.062, 9.141, 1.538], [11.43, 10.345, 1.99], [6.678, 13.498, 6.807], [7.167, 1.133, 10.756], [13.904, 4.831, 11.87], [5.78, 4.207, 0.546], [2.746, 9.696, 11.349], [9.496, 9.347, 3.852], [10.957, 13.816, 8.116], [13.096, 0.817, 10.928]], "Te": [[9.619, 5.97, 8.349], [6.897, 4.161, 5.837], [14.466, 9.002, 11.39], [10.178, 11.667, 6.233], [1.406, 8.046, 5.4], [6.389, 1.252, 13.686], [11.095, 8.146, 11.353], [7.98, 4.987, 12.495], [10.467, 0.091, 11.809], [7.327, 11.485, 2.938], [2.998, 8.39, 8.63], [12.891, 11.607, 8.986], [13.617, 11.832, 4.693], [5.818, 9.572, 14.04], [3.856, 11.437, 6.097], [6.709, 8.46, 6.739], [11.57, 7.012, 0.832], [5.53, 11.805, 9.609], [8.39, 1.031, 7.783], [5.772, 6.543, 2.541], [11.367, 3.859, 11.086], [6.983, 8.469, 10.565], [1.145, 3.034, 10.419], [11.709, 8.038, 5.308], [8.148, 3.466, 1.995], [2.431, 6.787, 13.61], [4.446, 13.206, 2.184], [1.694, 0.379, 13.552], [3.46, 4.373, 7.73], [13.992, 6.208, 8.861], [4.714, 5.3, 11.33], [0.101, 4.583, 6.086], [2.609, 11.063, 14.076]]}}, "run_times": ["melt and quench on a learned NEP in LAMMPS, and an anneal on PET-MAD-S 1.6, 6 runs (100 atoms): 1,016 to 1,062 s each on 4 vCPUs (AMD EPYC).", "r²SCAN+rVV10 relaxation in VASP, 6 runs (100 atoms): 402 to 2,094 s each on 16 vCPUs (AMD EPYC).", "r²SCAN response to a field in VASP, 2 runs (100 atoms): 2,212 to 3,080 s each on 16 vCPUs (AMD EPYC).", "r²SCAN+rVV10 force constants in VASP, 2 runs (100 atoms): 431 to 471 s each on 16 vCPUs (AMD EPYC).", "r²SCAN+rVV10 elastic constants in VASP, 6 runs (100 atoms): 649 to 1,046 s each on 16 vCPUs (AMD EPYC, Intel Xeon).", "HSE06 levels in VASP, 4 runs (100 atoms): 134 to 243 s each on 16 vCPUs (AMD EPYC).", "r²SCAN optical spectrum in VASP, 4 runs (100 atoms): 338 to 416 s each on 16 vCPUs (AMD EPYC, Intel Xeon).", "r²SCAN response to a field in VASP, with no result, 2 runs: 61 to 67 s each on 16 vCPUs (AMD EPYC, Intel Xeon)."]}